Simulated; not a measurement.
{"formula": "TlMnTiTe3", "space_group": "P2_1/m", "property": "magnetic ground state among collinear orders", "method": {"name": "r²SCAN+rVV10", "program": "dft", "known_error": "On insulators without a U in our tests, it told rightly whether a magnet has a net moment or is an antiferromagnet in 124 of 135, missed measured ordered moments by 0.4 μB on average, and gave an order to 9 of 22 that really have none. Its competing phases and elements may have used any of our builds. Put on one zero, their energies agreed within 0.13 meV per atom in nine of ten, but about one magnetic run in fifty ended in another state."}, "notes": ["The moments are spins alone, and a site's is that within a sphere whose radius is about 0.4 of its atom's shortest bond.", "The values with spin–orbit coupling rest on a further run, with no atom moved and the spins started along c. All the others leave it out.", "Without a U, the gap in r²SCAN+rVV10 of a compound with moments on an open d shell can be several times too narrow.", "With spin–orbit coupling a gap in r²SCAN+rVV10 is usually too narrow, so it needn't be nearer the real one than the gap without."], "caution": "Some of these results are doubtful; see the notes after them.", "structure": {"cell": {"a": 4.097, "b": 10.851, "c": 7.797, "beta": 103.86}, "sites": [["Tl", "2e", 0.2201, 0.25, 0.4866], ["Mn", "2e", 0.4943, 0.25, 0.0783], ["Ti", "2a", 0, 0, 0], ["Te", "2e", 0.8988, 0.25, 0.8539], ["Te", "4f", 0.3708, 0.5412, 0.7413]], "relaxed_in": "r²SCAN+rVV10", "starting_structure": "a calculated one from the Open Quantum Materials Database"}, "values": {"magnetic_order": "antiferromagnetic", "kind_of_order_is_decided_in_this_method": true, "net_moment_μB_per_formula_unit": 0.0, "site_moments_μB": {"Mn": [4.07, -4.07], "Ti": [0.83, -0.83]}, "with_spin_orbit": {"sizes_of_spin_moments_μB": {"Mn": 4.06, "Ti": 0.84}}, "without_it_on_the_same_k_points": {"sizes_of_spin_moments_μB": {"Mn": 4.07, "Ti": 0.83}}, "list_of_orders": [{"order": "the ground state's order (spins opposed in all of the Mn–Mn pairs at 4.06 Å, all at 5.59 Å and half at 7.84 Å)", "energy_meV_per_magnetic_atom": -22}, {"order": "spins opposed in all of the Mn–Mn pairs at 4.06 Å, half at 5.59 Å and half at 7.84 Å", "energy_meV_per_magnetic_atom": -5.7}, {"order": "spins opposed in none of the Mn–Mn pairs at 4.06 Å, none at 5.59 Å and all at 7.84 Å", "energy_meV_per_magnetic_atom": -2.7}, {"order": "parallel spins on Mn with Ti opposed", "energy_meV_per_magnetic_atom": 0}]}, "ground_state": {"method": "r²SCAN+rVV10", "program": "dft", "energy_above_hull_meV_per_atom": 19}, "notes_on_the_results": {"notes": ["By their coarse meshes of k-points, the list's energies can be several meV off.", "The crystal's relaxation began in space group Cmcm with 12 atoms in the primitive cell, and didn't keep that symmetry.", "Spins are opposed in all of the Mn–Ti pairs at 3.35 Å and in none at 3.55 Å. The spins form alternating (1 0 −2) layers, 1.1 Å apart.", "This is the lowest state found from ten collinear starts. The list's distances and energies, per Mn or Ti atom, are from rougher runs with fewer k-points, on the structure relaxed from parallel spins. With the two compared states relaxed and with the full k-points, this state lies 44 meV per Mn or Ti atom below the state whose large Mn spins are parallel. The list leaves out further states, from +4.8 up. In the list, the states at −2.7 and 0 are metals.", "The ground state's band edges weren't searched for again with spin–orbit coupling, so its gap with that may be too wide."]}}